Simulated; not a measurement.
{"formula": "LaMg3In2", "space_group": "C2/m", "property": "relaxed structure and formation energy", "method": {"name": "r²SCAN", "program": "dft", "known_error": "On alloys and other crystals with few anions or none in our tests, it missed measured formation enthalpies by 0.05 eV per atom and volumes by 1.5% on average. Its competing phases and elements may have used any of our builds. Put on one zero, their energies agreed within 0.13 meV per atom in nine of ten, but about one magnetic run in fifty ended in another state."}, "notes": ["A learned potential took the relaxation's first steps, and DFT finished it. No distortion of lower symmetry was looked for, except any that an order of spins or orbitals brings, so the crystal may be unstable against one.", "The hull is built from a list of measured and predicted phases of these elements, in the same method. Most of those were relaxed by a learned potential and then loosely by DFT, which in a few left the potential's cell as it was.", "The states at the Fermi level are averaged over about 0.1 eV.", "A label such as Mg1 counts that element's sites, in the structure's order.", "The formation energy is relative to double hcp La, hcp Mg and tetragonal In.", "Our list of phases has no other structure of this formula, so none was compared."], "values": {"formation_energy_eV_per_atom": -0.356, "energy_above_hull_meV_per_atom": 27, "cohesive_energy_eV_per_atom": 2.67, "band_gap_eV": 0.0, "states_at_fermi_level_per_eV_per_atom": 0.38, "unenhanced_sommerfeld_coefficient_mJ_per_K2_per_mol_of_atoms": 0.9, "density_g_per_cm3": 4.77, "volume_Å3_per_atom": 25.63, "magnetic_order": "none", "dimensions_of_bonding": 3, "is_polar": false, "nearest_neighbours_Å": {"Mg–In": 2.9, "La–In": 3.39}, "neighbours": {"La": "7 In at 3.39 to 3.65 Å and 7 Mg at 3.41 to 3.75 Å", "Mg1": "3 In (2 at 2.90 and 1 at 2.94 Å), 5 Mg (1 at 3.12, 2 at 3.27 and 2 at 3.31 Å) and 2 La at 3.58 and 3.75 Å", "Mg2": "4 In (1 at 2.92, 1 at 2.93 and 2 at 3.26 Å), 5 Mg (1 at 2.97, 2 at 3.09 and 2 at 3.31 Å) and 3 La (1 at 3.60 and 2 at 3.73 Å)", "Mg3": "4 In (1 at 2.94, 2 at 3.01 and 1 at 3.19 Å), 3 Mg (1 at 2.97 and 2 at 3.27 Å) and 2 La at 3.41 Å", "In1": "7 Mg at 2.92 to 3.26 Å and 3 La (2 at 3.39 and 1 at 3.59 Å)", "In2": "4 Mg (2 at 2.90, 1 at 2.93 and 1 at 2.94 Å), 1 In at 2.91 Å and 4 La (2 at 3.40 and 2 at 3.65 Å)"}, "lowest_mixture_of_other_formulas": [{"formula": "LaMg2In2", "space_group": "I4/mmm", "share_of_atoms": 0.833, "formation_energy_eV_per_atom": -0.46, "structure_is_from": "OQMD"}, {"formula": "Mg", "share_of_atoms": 0.167}], "energy_above_that_mixture_meV_per_atom": 27}, "structure": {"cell": {"a": 17.53, "b": 4.859, "c": 7.765, "beta": 111.54}, "sites": [["La", "4i", 0.1222, 0, 0.189], ["Mg", "4i", 0.0678, 0, 0.6976], ["Mg", "4i", 0.3059, 0, 0.0836], ["Mg", "4i", 0.3673, 0, 0.4944], ["In", "4i", 0.2326, 0, 0.6804], ["In", "4i", 0.4834, 0, 0.1704]], "relaxed_in": "r²SCAN", "before_relaxation": {"source": "a calculated one from the Alexandria database", "space_group": "C2/m", "cell": {"a": 17.554, "b": 4.879, "c": 7.766, "beta": 111.29}, "sites": [["La", "4i", 0.1207, 0, 0.187], ["Mg", "4i", 0.0681, 0, 0.6953], ["Mg", "4i", 0.3041, 0, 0.0818], ["Mg", "4i", 0.3696, 0, 0.4948], ["In", "4i", 0.2342, 0, 0.6748], ["In", "4i", 0.4818, 0, 0.1698]]}}, "notes_on_the_results": {"notes": ["The relaxed crystal is itself among the listed phases, one from Alexandria.", "No lower state came from starting with parallel or opposed spins."]}, "run_times": {"relaxation_and_ground_state": ["The learned potential PET-MAD, first guess at the structure, which DFT may not use (12 atoms): 17 s on 4 vCPUs (AMD EPYC).", "r²SCAN single point, 3 runs (12 atoms): from 15 s (135 k-points, light settings) to 29 s (36 k-points, spin-polarised) on 4 vCPUs (AMD EPYC), summing to 62 s.", "r²SCAN single point, 8 runs: from 12 s (12 atoms, 135 k-points, spin-polarised, light settings) to 24 s (24 atoms, 64 k-points, spin-polarised, light settings) on 16 vCPUs (AMD EPYC), summing to 2.2 min.", "r²SCAN relaxation (12 atoms, 135 k-points, 6 steps): 17 s on 16 vCPUs (AMD EPYC).", "r²SCAN single point with band energies (12 atoms, 160 k-points, bands at 238 k-points): 22 s on 16 vCPUs (AMD EPYC).", "Together these used 51 vCPU-minutes."]}}